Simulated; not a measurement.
{"material": "amorphous SiO₂/largely crystalline HfO₂ with an oxide layer of 75% Ta and 25% Pr", "family": "dipole layers between amorphous silica and largely crystalline hafnia", "design": {"dopant": "Pr", "codopant": "Ta", "share": 75}, "added_cations_1e14_per_cm2": {"Pr": 1.81, "Ta": 5.44}, "method": "Learned potentials made this structure. NEP89 quenched the two films, and PET-MAD relaxed them, and then, with every mass set to 25 u, melted the middle of the stack at 5000 K, held it at 3200 K for 4.5 ps, cooled it to 1400 K in 9 ps and then to 100 K, and relaxed it. r²SCAN in our DFT code at 500 eV (PAW, Γ point, dipole correction) then relaxed it for up to 12 steps, towards 0.12 eV/Å. Atoms tagged 0 stayed where the potentials put them, and those tagged 2 moved as one body. The undoped stacks' and crystalline oxides' values were calculated beforehand in our DFT code, with the same PAW files. A threshold shift is the vacuum step of a blank, which is the same stack with a layer of HfO₂, less this stack's. The learned potential is poor for open 4f shells, so it melted La in place of Pr, and only the DFT relaxation tells the two apart. There Pr is trivalent, with its 4f electrons held in the core, so their levels are left out of the gap.", "check_against_measurements": "This method missed its check: for six elements, differences between mean shifts were 0.32 V off, where 0.25 was allowed and predicting no change gives 0.44. That supports a large change's direction, and not its size. The other quantities are unchecked. No measured shift was compared for Pr.", "limits": "There is no silicon channel, gate metal or fixed charge, and the layer was put at the interface by hand. The potentials have no explicit long-range electrostatics. PET-MAD's energies favour large dipoles more than r²SCAN's do, so it probably exaggerates differences between layers. The slab's free faces can set its gap. The melt's height is fixed by an assumed volume for each oxide, which the added thickness mostly repeats.", "note": "This is one small glass. Its step scatters from glass to glass by 0.6 to 1.2 V, depending on the layer, so only the mean of many is a prediction. A state's shares are as our DFT code divides it among the atoms, and another division would give other shares.", "caution": "Some of these results are doubtful; see the notes after them.", "zero_of_the_shifts": "The blank only adds HfO₂ to HfO₂, which should shift nothing, yet its vacuum step lies 0.26 ± 0.05 V from that of the stack with no layer, for an unknown cause. So the zero of these shifts is unsure by about that much, and those from the blank were mostly more negative than the measured ones. This layer's mean shift is negative from the blank and positive from the stack with no layer, so the calculation doesn't show which way it moves a threshold.", "threshold_shift_of_all_cells_V": {"mean": -0.26, "standard_error": 0.074, "cells": 127, "mean_from_the_stack_with_no_layer": 0.009}, "r2SCAN": {"vacuum_step_hafnia_less_silica_eV": -1.237, "slab_gap_eV": 4.085, "highest_filled_state_shares": {"Si": 0.03, "O": 0.95, "Hf": 0.01, "Ta": 0.01, "Pr": 0.0}, "lowest_empty_state_shares": {"Si": 0.0, "O": 0.34, "Hf": 0.14, "Ta": 0.5, "Pr": 0.01}, "threshold_shift_V": -0.368, "largest_force_left_eV_per_angstrom": 0.104, "dopants": {"Pr": {"effective_coordination_number": 6.55, "oxygen_bond_angstrom": 2.468, "share_of_its_oxygens_on_Si": 0.33, "share_of_its_oxygens_on_Hf": 0.47}, "Ta": {"effective_coordination_number": 4.58, "oxygen_bond_angstrom": 1.908, "share_of_its_oxygens_on_Si": 0.31, "share_of_its_oxygens_on_Hf": 0.46}}, "Si_O_Si_bridges": 40, "oxygens_on_one_Si": 16, "O_O_bonds": 0}, "structure_from_the_learned_potentials": {"cell_angstrom": [10.5, 10.5, 30.0], "elements": "Si Si O O Si O O Si O Si Si Si O O O O Si Si O O O O Si O O O O O Si O Si O O O O O Si O Si O Si O O O O O O O O O Si O Si Si Si Si O Si O O O O O Si Si O O O O O O Si O Hf O Hf O O O O O O O O O Hf O Hf Hf O O O O O O Hf Hf O Hf Hf O O O O O O Hf Hf O Hf Hf Hf O O Hf O Hf O O Hf O Hf O O Hf Hf O Hf O O O O O O Hf O O O O Hf O Hf O O O O O O O Ta Ta O O Ta O O O Ta O O O Pr O O Ta Pr O O Ta O", "tags": "01100001000110100010110101011010010101101011100000010111000111101101010122212111112121121221121211112112222111212221222222221211222111221122111111111111111111111111111111", "positions_angstrom": [[4.136, 7.156, 6.438], [7.037, 9.158, 11.974], [7.558, 2.714, 11.212], [8.192, 3.64, 8.756], [0.783, 10.255, 6.09], [3.46, 0.611, 9.122], [5.888, 6.121, 8.657], [3.329, 8.014, 11.572], [10.328, 5.417, 8.035], [1.398, 2.364, 6.584], [1.23, 7.497, 6.009], [1.96, 3.859, 18.786], [7.458, 7.944, 10.874], [1.045, 3.868, 6.16], [2.914, 4.111, 10.704], [9.166, 0.664, 8.955], [3.33, 0.616, 7.515], [4.938, 7.411, 9.053], [4.88, 6.046, 14.514], [4.761, 0.127, 6.975], [0.515, 3.247, 14.411], [1.771, 2.454, 19.633], [5.347, 4.935, 7.635], [2.506, 9.118, 10.679], [4.253, 4.158, 8.544], [3.675, 8.678, 12.966], [7.31, 9.97, 7.191], [1.267, 6.115, 9.904], [8.785, 6.953, 10.976], [4.71, 5.647, 6.319], [8.56, 3.66, 10.309], [0.608, 2.029, 7.965], [0.932, 1.259, 5.455], [0.973, 0.674, 10.164], [3.703, 7.352, 7.997], [5.402, 4.78, 11.096], [5.804, 9.42, 7.259], [5.104, 2.341, 10.339], [1.482, 4.377, 13.788], [8.168, 1.87, 6.81], [10.431, 1.598, 9.375], [9.794, 10.191, 6.686], [0.009, 7.669, 14.953], [6.515, 0.106, 11.306], [2.656, 6.589, 11.942], [0.265, 6.257, 5.566], [1.03, 7.616, 7.639], [5.348, 8.243, 6.191], [2.071, 10.156, 7.108], [5.714, 8.797, 8.763], [7.937, 3.423, 7.183], [10.002, 2.874, 10.311], [8.584, 0.428, 7.433], [2.496, 0.209, 10.382], [4.461, 3.879, 10.168], [1.956, 5.367, 11.15], [6.418, 3.913, 7.006], [10.377, 4.962, 6.473], [2.784, 7.264, 5.581], [4.545, 7.498, 10.601], [9.111, 6.984, 12.546], [8.488, 5.259, 10.797], [2.969, 3.681, 13.554], [0.256, 6.779, 8.804], [6.241, 1.741, 11.368], [5.146, 7.901, 16.532], [2.973, 2.084, 6.885], [9.625, 7.486, 9.688], [0.846, 8.879, 5.239], [0.963, 4.759, 12.292], [8.918, 4.305, 6.228], [0.627, 6.453, 15.824], [3.569, 0.319, 24.697], [10.189, 7.317, 23.234], [6.055, 2.068, 22.933], [8.531, 5.752, 20.589], [6.053, 5.567, 22.941], [9.473, 6.139, 18.926], [7.691, 9.665, 18.678], [3.868, 6.852, 18.724], [1.211, 3.587, 17.41], [10.024, 0.433, 21.108], [0.804, 9.065, 22.941], [2.282, 0.198, 20.685], [0.802, 5.568, 22.947], [0.659, 7.196, 19.327], [9.482, 1.523, 19.015], [2.276, 2.068, 24.326], [6.083, 0.354, 19.359], [8.818, 3.816, 24.702], [8.779, 2.073, 22.738], [7.519, 7.107, 14.84], [10.154, 9.013, 19.308], [3.532, 2.074, 22.742], [2.092, 8.994, 18.887], [10.189, 3.817, 23.23], [3.438, 1.85, 20.674], [6.915, 4.242, 14.492], [0.74, 0.244, 19.245], [8.781, 0.374, 17.157], [6.054, 9.066, 22.938], [6.07, 8.228, 12.92], [9.331, 3.753, 20.956], [3.53, 9.065, 22.745], [3.567, 3.817, 24.7], [8.776, 5.566, 22.745], [2.275, 5.566, 24.33], [3.236, 8.273, 17.331], [4.776, 0.29, 21.113], [3.472, 8.957, 20.556], [2.275, 9.066, 24.329], [10.195, 3.47, 16.177], [8.818, 0.32, 24.692], [8.816, 7.317, 24.704], [7.524, 9.066, 24.326], [7.456, 7.55, 20.51], [10.192, 0.318, 23.225], [6.377, 3.816, 24.751], [3.526, 5.566, 22.744], [7.526, 2.068, 24.322], [3.566, 7.316, 24.698], [4.942, 0.318, 23.227], [6.379, 0.319, 24.751], [1.126, 3.816, 24.757], [3.452, 5.829, 20.464], [7.524, 5.566, 24.328], [7.06, 2.432, 19.651], [5.567, 3.737, 19.092], [1.129, 0.318, 24.752], [1.126, 7.319, 24.761], [6.376, 7.318, 24.754], [8.75, 2.194, 16.386], [4.509, 3.831, 20.991], [6.316, 0.822, 17.249], [4.938, 3.817, 23.226], [8.778, 9.063, 22.743], [1.352, 7.015, 17.21], [4.696, 7.307, 21.144], [0.804, 2.069, 22.938], [4.939, 7.315, 23.228], [5.981, 4.804, 17.299], [8.636, 9.109, 20.617], [2.136, 7.336, 20.813], [6.713, 5.184, 19.818], [9.956, 7.278, 21.147], [8.321, 9.505, 12.896], [7.475, 0.329, 20.93], [2.964, 1.049, 11.711], [3.002, 8.201, 15.322], [4.828, 0.747, 16.072], [4.704, 8.137, 14.589], [4.762, 2.76, 15.664], [4.632, 1.846, 19.059], [8.659, 1.968, 20.634], [1.516, 5.162, 19.689], [1.663, 5.594, 14.85], [0.254, 0.246, 17.319], [3.66, 1.97, 13.167], [3.304, 0.954, 14.576], [3.559, 4.237, 18.699], [8.586, 9.582, 15.673], [6.334, 7.314, 18.444], [5.528, 1.978, 12.849], [9.914, 5.403, 16.134], [8.803, 8.26, 14.348], [6.609, 5.829, 12.689], [4.914, 9.219, 19.091], [5.433, 9.94, 14.891], [5.495, 4.492, 15.528], [3.606, 10.358, 17.056]]}, "structure_after_r2SCAN": {"cell_angstrom": [10.5, 10.5, 30.0], "elements": "Si Si O O Si O O Si O Si Si Si O O O O Si Si O O O O Si O O O O O Si O Si O O O O O Si O Si O Si O O O O O O O O O Si O Si Si Si Si O Si O O O O O Si Si O O O O O O Si O Hf O Hf O O O O O O O O O Hf O Hf Hf O O O O O O Hf Hf O Hf Hf O O O O O O Hf Hf O Hf Hf Hf O O Hf O Hf O O Hf O Hf O O Hf Hf O Hf O O O O O O Hf O O O O Hf O Hf O O O O O O O Ta Ta O O Ta O O O Ta O O O Pr O O Ta Pr O O Ta O", "tags": "01100001000110100010110101011010010101101011100000010111000111101101010122212111112121121221121211112112222111212221222222221211222111221122111111111111111111111111111111", "positions_angstrom": [[4.136, 7.156, 6.438], [7.038, 9.17, 11.902], [7.56, 2.705, 11.198], [8.192, 3.64, 8.756], [0.783, 10.255, 6.09], [3.46, 0.611, 9.122], [5.888, 6.121, 8.657], [3.317, 8.035, 11.556], [10.328, 5.417, 8.035], [1.398, 2.364, 6.584], [1.23, 7.497, 6.009], [1.948, 3.868, 18.667], [7.432, 7.924, 10.818], [1.045, 3.868, 6.16], [2.934, 4.158, 10.705], [9.166, 0.664, 8.955], [3.33, 0.616, 7.515], [4.938, 7.411, 9.053], [4.899, 6.076, 14.394], [4.761, 0.127, 6.975], [0.465, 3.25, 14.344], [1.766, 2.46, 19.509], [5.347, 4.935, 7.635], [2.487, 9.117, 10.65], [4.253, 4.158, 8.544], [3.705, 8.737, 12.916], [7.31, 9.97, 7.191], [1.282, 6.136, 9.888], [8.766, 6.951, 10.927], [4.71, 5.647, 6.319], [8.561, 3.654, 10.304], [0.608, 2.029, 7.965], [0.932, 1.259, 5.455], [0.966, 0.671, 10.158], [3.703, 7.352, 7.997], [5.433, 4.794, 11.093], [5.804, 9.42, 7.259], [5.098, 2.363, 10.334], [1.453, 4.368, 13.737], [8.168, 1.87, 6.81], [10.429, 1.6, 9.373], [9.794, 10.191, 6.686], [0.02, 7.701, 14.873], [6.492, 0.114, 11.256], [2.623, 6.63, 11.951], [0.265, 6.257, 5.566], [1.03, 7.616, 7.639], [5.348, 8.243, 6.191], [2.071, 10.156, 7.108], [5.714, 8.797, 8.763], [7.937, 3.423, 7.183], [10.004, 2.876, 10.309], [8.584, 0.428, 7.433], [2.488, 0.208, 10.371], [4.478, 3.91, 10.175], [1.958, 5.398, 11.144], [6.418, 3.913, 7.006], [10.377, 4.962, 6.473], [2.784, 7.264, 5.581], [4.524, 7.49, 10.591], [9.088, 6.981, 12.496], [8.483, 5.258, 10.772], [2.94, 3.677, 13.524], [0.256, 6.779, 8.804], [6.232, 1.751, 11.354], [5.147, 7.902, 16.448], [2.973, 2.084, 6.885], [9.62, 7.495, 9.665], [0.846, 8.879, 5.239], [0.938, 4.777, 12.25], [8.918, 4.305, 6.228], [0.601, 6.462, 15.742], [3.54, 0.323, 24.594], [10.16, 7.321, 23.13], [6.026, 2.071, 22.83], [8.51, 5.747, 20.491], [6.024, 5.57, 22.837], [9.46, 6.124, 18.837], [7.666, 9.644, 18.589], [3.86, 6.84, 18.623], [1.183, 3.633, 17.294], [10.007, 0.434, 21.003], [0.774, 9.069, 22.838], [2.269, 0.208, 20.565], [0.772, 5.572, 22.844], [0.64, 7.198, 19.233], [9.458, 1.52, 18.918], [2.247, 2.072, 24.222], [6.067, 0.35, 19.272], [8.788, 3.82, 24.599], [8.749, 2.076, 22.635], [7.534, 7.169, 14.767], [10.14, 9.018, 19.192], [3.502, 2.078, 22.638], [2.083, 8.984, 18.784], [10.159, 3.821, 23.127], [3.424, 1.861, 20.566], [6.924, 4.278, 14.439], [0.73, 0.245, 19.131], [8.756, 0.397, 17.066], [6.024, 9.07, 22.835], [6.082, 8.252, 12.864], [9.319, 3.755, 20.866], [3.5, 9.069, 22.642], [3.538, 3.82, 24.597], [8.746, 5.57, 22.642], [2.246, 5.57, 24.227], [3.226, 8.268, 17.231], [4.755, 0.306, 21.011], [3.443, 8.962, 20.461], [2.246, 9.069, 24.225], [10.139, 3.498, 16.095], [8.788, 0.323, 24.589], [8.787, 7.321, 24.6], [7.495, 9.069, 24.223], [7.454, 7.547, 20.448], [10.163, 0.321, 23.122], [6.347, 3.82, 24.648], [3.497, 5.57, 22.64], [7.497, 2.072, 24.219], [3.537, 7.32, 24.595], [4.912, 0.321, 23.124], [6.349, 0.323, 24.648], [1.097, 3.819, 24.654], [3.437, 5.827, 20.372], [7.495, 5.569, 24.225], [7.041, 2.44, 19.563], [5.555, 3.738, 18.979], [1.1, 0.322, 24.648], [1.097, 7.323, 24.658], [6.347, 7.321, 24.651], [8.7, 2.216, 16.31], [4.485, 3.832, 20.882], [6.322, 0.839, 17.177], [4.909, 3.82, 23.123], [8.749, 9.067, 22.64], [1.326, 7.013, 17.125], [4.679, 7.31, 21.032], [0.775, 2.073, 22.835], [4.91, 7.319, 23.124], [5.966, 4.828, 17.202], [8.622, 9.111, 20.509], [2.122, 7.34, 20.711], [6.684, 5.194, 19.718], [9.941, 7.281, 21.042], [8.35, 9.523, 12.777], [7.456, 0.331, 20.84], [2.968, 1.047, 11.69], [3.009, 8.18, 15.234], [4.819, 0.76, 16.012], [4.736, 8.152, 14.527], [4.77, 2.766, 15.56], [4.62, 1.847, 18.95], [8.64, 1.967, 20.536], [1.516, 5.163, 19.588], [1.638, 5.59, 14.792], [0.239, 0.288, 17.212], [3.661, 1.971, 13.142], [3.295, 0.933, 14.53], [3.548, 4.228, 18.575], [8.59, 9.639, 15.561], [6.261, 7.297, 18.43], [5.533, 1.975, 12.839], [9.865, 5.437, 16.044], [8.823, 8.305, 14.258], [6.677, 5.872, 12.683], [4.9, 9.215, 19.01], [5.458, 9.962, 14.848], [5.472, 4.519, 15.438], [3.602, 10.363, 16.992]]}, "notes_on_the_results": {"known_limit": "Where our DFT code holds a lanthanide's 4f shell in the core, it uses pslibrary's PAW files with an added f projector. That projector was set by agreement with VASP, so a repeat in VASP isn't wholly independent. "}, "run_times": ["melt and quench of 2 cells with the learned potential PET-MAD, 64 runs (170 atoms): 3,091 to 5,997 s each on 4 vCPUs (AMD EPYC, Intel Xeon).", "r²SCAN relaxation in our DFT code, 128 runs (170 atoms): 136 to 836 s each on 16 vCPUs (AMD EPYC, Intel Xeon).", "HSE06 single point in our DFT code, 4 runs (170 atoms): 491 to 578 s each on 16 vCPUs (AMD EPYC)."]}